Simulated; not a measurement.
{"formula": "WSi2", "space_group": "I4/mmm", "property": "dilute substitutional solute", "of": {"solute": "Ca"}, "method": {"name": "r²SCAN supercell, relaxed in a fixed cell and corrected for its strain", "program": "dft", "known_error": "In pure non-magnetic metals, plain r²SCAN missed 22 measured heats of solution by 0.13 eV on average and up to 0.5, 32 changes of volume by 0.6 Å³ and up to 3.8, with transition metals' the worst, and 18 bindings with a vacancy by 0.07 eV and up to 0.2, and all three heats at saturation were 0.3 to 0.7 eV too high; no compound was checked."}, "notes": ["One atom of Ca took the place of one of W or Si in a supercell of 60 atoms that repeats every 10.2 Å, and the atoms were relaxed in the fixed cell. Each of two unlike sites was calculated.", "No site between the atoms was calculated. Each relaxation kept its starting symmetry, so a lower form with less would have been missed. Zero-point motion and the entropy of vibrations are left out.", "The values leave out spin–orbit coupling."], "caution": "Some of these results are doubtful; see the notes after them.", "structure": {"cell": {"a": 3.212, "c": 7.803}, "sites": [["W", "2a", 0, 0, 0], ["Si", "4e", 0, 0, 0.3349]], "relaxed_in": "r²SCAN", "starting_structure": "a measured one from the Crystallography Open Database"}, "values": {"replaces": "W", "heat_of_solution_from_its_element_eV": 3.2, "chemical_potential_of_the_replaced_atom_for_that_heat_from_its_element_eV": -0.94, "replaces_at_saturation": "Si", "heat_of_solution_at_saturation_eV": 4.28, "change_of_volume_Å3_per_solute_atom": 11.7, "strongest_binding_with_a_neighbouring_vacancy_eV": null}, "ground_state": {"method": "r²SCAN", "program": "dft", "energy_above_hull_meV_per_atom": 0, "magnetic_order": "none"}, "notes_on_the_results": {"notes": ["With a vacancy of Si at 2.61 Å, a check fails. The electrons or holes that it frees crowd the bands of so small a supercell, which can make its energy far too high. So any figure below for the binding energy is only as calculated, and doesn't count as a value.", "Its heat of solution on W is 3.20 eV, counted from fcc Ca (space group Fm-3m). That is for the growth of the host that favours the solute most, with a chemical potential, counted from the element at 0 K, of −0.94 eV for W, in equilibrium with elemental Si. It would be 3.52 eV on Si, in the growth that favours each. So those differences aren't site preferences. In a growth in which the host is poorest in W, the Ca prefers the site of W to that of Si by 0.77 eV. In a growth in which the host is poorest in Si, the Ca prefers the site of Si to that of W by 0.60 eV. At saturation the heat on Si is 4.28 eV, with chemical potentials, counted from the elements at 0 K, of −0.76 eV for Ca and −0.46 eV for Si, in equilibrium with solid W₃Si₄ from Alexandria and solid CaSi from the Materials Project. That heat depends on how stable solid W₃Si₄ really is, for which only a predicted structure was used. The higher that is, the less dissolves.", "Relaxing moves the nearest atoms: 10 Si by 0.09 Å outwards on average. By the cell's stress and the host's bulk modulus, each atom of Ca would swell the crystal by 11.7 Å³, or 87% of a mean atom's volume. For the fixed cell's strain, 0.08 eV has been taken off its energy there. For so large a misfit, larger cells changed the heats by up to 0.2 eV in our tests. No moment was put on the solute.", "Its binding energy with a vacancy of Si at 2.61 Å is 1.09 eV, so they attract. There the Ca, which is on W, moves 0.41 Å towards the empty site, which is 16% of the way. With other neighbours it is −0.99 eV for W at 3.21 Å. Each is counted from the solute and the vacancy in cells of their own, with every cell corrected for its strain. A lone vacancy takes 2.21 eV on W and 2.37 eV on Si, in the growth for which the heat of solution is given.", "With a vacancy of Si at 2.61 Å, the Ca moves over half way into the empty site, and the cell lies 2.46 eV under the two apart. That can part into other defects than those two, so it isn't counted as a binding, though it may be bound.", "The remaining notes are on the crystal's structure and ground state.", "Learned potentials relaxed some other structures of this formula and put them higher, and DFT didn't calculate them, so one may still be lower."]}, "run_times": {"this_property": ["Choice of a supercell: 3 s on 16 vCPUs (AMD EPYC).", "r²SCAN single point (3 atoms, 4,000 k-points): 46 s on 4 vCPUs (Intel Xeon 6975P-C).", "r²SCAN single point, 16 runs: from 13 s (3 atoms, 4,000 k-points) to 3.8 min (59 atoms, 200 k-points) on 16 vCPUs (AMD EPYC), summing to 20 min.", "r²SCAN relaxation in a fixed cell, 14 runs (3×3×3 k-mesh): from 20 s (59 atoms, 6 steps) to 85 s (59 atoms, 8 steps) on 16 vCPUs (AMD EPYC), summing to 9.3 min.", "Together these used 7.7 vCPU-hours.", "Its runs, timed or not, include those on the perfect crystal, but not any shared ones behind its elements' energies and its competing phases."]}}